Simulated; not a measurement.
{"material": "amorphous Sn₅₄Zn₄₆ oxide", "nominal_atomic_percent": {"O": 60.63, "Sn": 21.26, "Zn": 18.11}, "how_its_cells_were_made": "The learned potential PET-MAD-S 1.6 cooled 6 melts of about 99 atoms (starting temperature 3200 to 3700 K) at 71 to 230 K/ps, with its pressure corrected to DFT's, to 45% of their starting temperature, and then to 300 K in a few ps. VASP, in r²SCAN+rVV10 without spin, then relaxed each glass's atoms and volume at 0 K. Springs kept the hot anions from pairing. So fast a quench leaves more disorder than a real glass has, and the composition may really crystallise or unmix.", "cells": 6, "density": {"method": "The volume that VASP's r²SCAN+rVV10 gave after the learned potential's quench.", "known_error": "It was 4% from the measured density (root mean square) in 45 oxide glasses and dense films.", "g_per_cm3": 6.28}, "thermal_conductivity": {"method": "Calculated by the harmonic theory of Allen and Feldman, in r²SCAN+rVV10 without spin, by our plane-wave PAW DFT code. That relaxed each cell's atoms again at its volume, to 0.003 eV/Å, and found its force constants by perturbation theory, at 500 eV and Γ. They were interpolated to 4×4×4 wavevectors, with the long-ranged forces of the Born charges. A mode's diffusivity sums its couplings to the others by the heat flux, and we gave that sum's delta function a Gaussian's standard deviation of 0.99 to 1 meV, which is four spacings of the lower half of the modes. The modes have Bose–Einstein statistics, and the structure is frozen at every temperature. Anharmonicity, the long free paths of sound waves, any electrons' heat and a film's interfaces are left out.", "known_error": "It usually reads low, and it failed its check on films. For about 55 bulk oxide glasses at room temperature, it gave a median 0.8 of the measured value, and 0.65 to 1.1 for eight in ten. About a quarter of those were measured as diffusivities, which we multiplied by our own heat capacities. For 19 oxide and nitride films the median was 0.8 too, but that range was 0.5 to 1.6, and it predicted the changes between one laboratory's films no better than assuming none. In–Zn and In–Ga–Zn oxides read 0.45 to 0.75, and no oxide of Hf or Zr could be checked. Other temperatures are nearly unchecked, and the cold values can be much lower still, as Si₃N₄'s was at 100 K.", "numerical_tests": "In tests on three to fourteen oxide cells each, other k-points, a higher cutoff or HSE06 moved the value at 300 K by under 2%. Twice the atoms moved Al₂O₃'s by 2%, and SiO₂'s by −1 ± 8%. VASP's force constants, with our own sum, agreed within 3% in two cells.", "at_300_k_w_per_m_k": 0.829, "its_standard_error_over_the_cells": 0.02, "by_cell_at_300_k_w_per_m_k": {"1": 0.834, "2": 0.846, "3": 0.907, "4": 0.783, "5": 0.757, "6": 0.85}, "thermal_diffusivity_at_300_k_mm2_per_s": 0.32, "by_temperature_w_per_m_k": {"100 K": 0.463, "150 K": 0.61, "200 K": 0.711, "250 K": 0.781, "300 K": 0.829, "400 K": 0.889, "500 K": 0.921, "600 K": 0.94}}, "minimum_thermal_conductivity": {"method": "Cahill and Pohl's formula, for comparison, with the speeds of sound from Voigt's averages of VASP's r²SCAN+rVV10 elastic constants. For those a learned potential proposed how the ions follow a strain.", "known_error": "For about 75 oxides and nitrides, the value at 300 K was a median 1.0 times the measured one, and 0.7 to 1.6 for eight in ten. Such cells' Young's moduli average about a fifth under the measured ones, so the speeds are probably a tenth low.", "longitudinal_and_transverse_speeds_km_per_s": [5.13, 2.61], "at_300_k_w_per_m_k": 0.96, "at_high_temperature_w_per_m_k": 1.1}, "thermodynamics": {"method": "Our harmonic sums over the same r²SCAN+rVV10 modes of our DFT code, at constant volume.", "known_error": "They weren't checked against measurements. They leave out anharmonicity, expansion, the glass transition and the configurational entropy.", "heat_capacity_j_per_g_k": {"100 K": 0.183, "150 K": 0.267, "200 K": 0.331, "250 K": 0.379, "300 K": 0.413, "400 K": 0.457, "500 K": 0.481, "600 K": 0.496}, "vibrational_entropy_at_300_k_j_per_k_and_mole_of_atoms": 21.3, "zero_point_energy_mev_per_atom": 64.2}, "vibrations": {"method": "Our sums over the same harmonic r²SCAN+rVV10 modes and Allen–Feldman diffusivities of our DFT code, with the cells pooled. A participation ratio is 1 where all atoms share a mode's energy equally.", "known_error": "They weren't checked against measurements. In four cells of various glasses, VASP's wavenumbers agreed within about 5 cm⁻¹ (root mean square). So small a cell describes the lowest band poorly, and overstates a localised mode's participation ratio.", "columns": ["per cent of the modes", "their mean diffusivity in mm²/s", "per cent of the conductivity at 300 K", "their mean participation ratio at Γ", "per cent of the infrared intensity at Γ, by the Born charges of every cell"], "by_wavenumber_per_cm": {"0 to 50": [1.7, 0.815, 5.7, 0.19, 0.3], "50 to 100": [8.7, 0.466, 16.2, 0.28, 1.3], "100 to 150": [11.7, 0.412, 19.0, 0.33, 2.4], "150 to 200": [9.8, 0.393, 14.6, 0.38, 4.7], "200 to 250": [9.4, 0.329, 11.3, 0.4, 6.4], "250 to 300": [7.9, 0.247, 6.9, 0.39, 7.3], "300 to 350": [6.1, 0.206, 4.2, 0.32, 9.4], "350 to 400": [5.5, 0.197, 3.3, 0.24, 10.8], "400 to 450": [5.7, 0.22, 3.6, 0.24, 13.3], "450 to 500": [6.2, 0.245, 4.1, 0.25, 11.8], "500 to 550": [6.3, 0.239, 3.7, 0.25, 10.3], "550 to 600": [5.8, 0.231, 3.0, 0.23, 7.4], "600 to 650": [5.2, 0.217, 2.3, 0.21, 6.9], "650 to 700": [4.8, 0.167, 1.4, 0.16, 3.9], "700 to 750": [3.5, 0.096, 0.5, 0.1, 2.5], "750 to 800": [1.3, 0.033, 0.1, 0.04, 1.0], "800 to 850": [0.2, 0.039, 0.0, 0.02, 0.3], "900 to 950": [0.1, 0.009, 0.0, 0.01, 0.1]}}, "dielectric_response": {"method": "Perturbation theory in r²SCAN+rVV10 by our DFT code, on a shifted 2×2×2 mesh, with the ions' part from the harmonic modes at Γ. One soft mode can dominate that part in a cell, so these are medians over every cell.", "known_error": "These weren't themselves checked against measurements. In 356 oxide cells both constants were a median 2% above those of a method in VASP, whose static constant erred by about 25% against measured oxides. That one was 1.6 to 1.8 times too high for five of nine films with much La or Zr, and only 0.4 to 0.6 of the four highest measured constants, those of Nb₂O₅, SrTa₂O₆, LaLuO₃ and a bismuth borate.", "electronic_dielectric_constant": 4.33, "static_dielectric_constant": 15.4, "mean_born_charges_e": {"O": -2.08, "Sn": 4.04, "Zn": 2.2}}, "notes_on_the_results": {"remarks": ["1 of the 6 melts showed Bragg peaks at first, and ended amorphous only when cooled again, faster."]}, "run_times": ["r²SCAN+rVV10 relaxation, perturbation theory with a field and Allen–Feldman sums in our DFT code, 6 runs (99 atoms): 594 to 744 s each on 16 vCPUs (AMD EPYC)."]}